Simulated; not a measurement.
{"material": "amorphous Si₀.₉Ba₀.₁O₁.₆₃N₀.₁₈ on GaN", "family": "amorphous insulators on GaN and silicon carbide", "design": {"channel": "GaN", "host": "Si", "guest": "Ba", "share": 0.1, "nitrogen": 0.1}, "what": "one periodic stack of amorphous Si₀.₉Ba₀.₁O₁.₆₃N₀.₁₈ and GaN(0001), with two interfaces", "formula": "Ba4Ga120H18N128O77Si38", "method": "Quenched from the melt with the learned potential PET-MAD, and partly relaxed in r²SCAN with the channel's inner planes held. The barriers use this stack's line-up, HSE06 edges for the channel, and dielectric-dependent PBE0 edges for the vibrating glass. The channel is two mirrored halves, whose backs are capped with hydrogen and face each other across a gap.", "check_against_measurements": {"summary": "Barriers for holes were compared with 18 photoemission values from three groups, mostly of simple oxides on GaN. A change of insulator within one group's values was 0.63 eV off, against 1.03 eV for predicting no change, but among the metal oxides alone it was hardly better than predicting no change. Barriers for electrons failed the same check (1.6 eV off, no better than no change), and oxynitrides, the interface's own dipole and the other properties are unchecked.", "properties": {"barrier for holes": {"bar": "missed, with an error in a change of 0.63 eV, where 0.5 was allowed and predicting no change gives 1.03", "least_change_taken_as_resolved": "0.65 eV"}}, "failed": {"barrier for electrons": "an error in a change of 1.63 eV, against a bar of 0.50 and 1.60 for predicting no change"}}, "known_limit": "Against 12 measured cases on GaN and SiC, ten of this method's conduction edges were within about 0.8 eV, as often high as low. MgO's was about 3 eV too low, and that of an oxide of Al and Ti 1.5 eV too high. So a change in the barrier for electrons between insulators was no better than predicting none.", "caveats": ["By our own rule, a cell is partly crystallised if its cations' strongest Bragg peak is over half a perfect crystal's. Glassy ones have 0.15 to 0.4 of it, and some lie between.", "The hybrid's gaps of these glasses can miss those of real films by about 2 eV either way. Silica's is 9.9 eV against a measured 8.9 (Afanas'ev and Stesmans, 2000), and MgO's barriers on GaN are 2.3 eV for holes and 0.1 for electrons, against a measured 1.2 and 2.8 (Supardan and colleagues, 2019)."], "against_photoemission": "This very pair wasn't compared. In the check's SiO₂ on GaN, the barrier for holes is within 0.1 eV of the median of 2 series of measurements (whose values span 1.2 eV). Nitrogen moves the valence edge, and this design may miss by another amount.", "quench_ps": 13.8, "partly_crystallised": false, "strongest_bragg_peak_of_the_cations": 0.21, "barriers_ev": {"electrons": 4.167, "holes": -0.02}, "r2scan_gap_at_one_k_point_ev": 0.11, "largest_force_left_ev_angstrom": 0.123, "structure_from_learned_potential": {"lattice_angstrom": [[9.567, 5.524, 0.0], [-9.567, 5.524, 0.0], [0.0, 0.0, 48.765]], "sites_fractional": [["Ga", 0.0081, 0.5042, 0.5753], ["Ga", 0.1821, 0.8332, 0.5774], ["Ga", 0.0021, 0.9968, 0.5728], ["Ga", 0.1756, 0.3372, 0.5742], ["Ga", 0.3397, 0.6655, 0.5728], ["Ga", 0.3334, 0.1655, 0.5756], ["Ga", 0.5058, 0.5047, 0.5721], ["Ga", 0.6731, 0.8354, 0.5737], ["Ga", 0.5146, 0.0051, 0.576], ["Ga", 0.6631, 0.3288, 0.575], ["Ga", 0.8354, 0.6666, 0.5744], ["Ga", 0.841, 0.1677, 0.5738], ["N", 0.1746, 0.6694, 0.5611], ["N", 0.344, 0.0045, 0.5635], ["N", 0.1685, 0.165, 0.5621], ["N", 0.3401, 0.5032, 0.5599], ["N", 0.5047, 0.8347, 0.5625], ["N", 0.4972, 0.3334, 0.562], ["N", 0.6713, 0.6694, 0.5604], ["N", 0.8391, 0.9998, 0.5602], ["N", 0.6763, 0.1707, 0.5611], ["N", 0.8347, 0.497, 0.5634], ["N", 0.0107, 0.8317, 0.5637], ["N", 0.0082, 0.3373, 0.5625], ["Ga", 0.1675, 0.6674, 0.5217], ["Ga", 0.3347, 0.0003, 0.5228], ["Ga", 0.1673, 0.1668, 0.5218], ["Ga", 0.334, 0.5006, 0.5208], ["Ga", 0.5006, 0.834, 0.522], ["Ga", 0.4993, 0.3329, 0.5217], ["Ga", 0.6673, 0.6674, 0.521], ["Ga", 0.8338, 0.0001, 0.521], ["Ga", 0.6678, 0.1671, 0.5217], ["Ga", 0.8334, 0.499, 0.5225], ["Ga", 0.002, 0.8327, 0.5225], ["Ga", 0.001, 0.3341, 0.5222], ["N", 0.0, 0.5, 0.509], ["N", 0.1667, 0.8333, 0.509], ["N", 0.0, 0.0, 0.509], ["N", 0.1667, 0.3333, 0.509], ["N", 0.3333, 0.6667, 0.509], ["N", 0.3333, 0.1667, 0.509], ["N", 0.5, 0.5, 0.509], ["N", 0.6667, 0.8333, 0.509], ["N", 0.5, 0.0, 0.509], ["N", 0.6667, 0.3333, 0.509], ["N", 0.8333, 0.6667, 0.509], ["N", 0.8333, 0.1667, 0.509], ["Ga", 0.0, 0.5, 0.4688], ["Ga", 0.1667, 0.8333, 0.4688], ["Ga", 0.0, 0.0, 0.4688], ["Ga", 0.1667, 0.3333, 0.4688], ["Ga", 0.3333, 0.6667, 0.4688], ["Ga", 0.3333, 0.1667, 0.4688], ["Ga", 0.5, 0.5, 0.4688], ["Ga", 0.6667, 0.8333, 0.4688], ["Ga", 0.5, 0.0, 0.4688], ["Ga", 0.6667, 0.3333, 0.4688], ["Ga", 0.8333, 0.6667, 0.4688], ["Ga", 0.8333, 0.1667, 0.4688], ["N", 0.1667, 0.6667, 0.4557], ["N", 0.3333, 1.0, 0.4557], ["N", 0.1667, 0.1667, 0.4557], ["N", 0.3333, 0.5, 0.4557], ["N", 0.5, 0.8333, 0.4557], ["N", 0.5, 0.3333, 0.4557], ["N", 0.6667, 0.6667, 0.4557], ["N", 0.8333, 1.0, 0.4557], ["N", 0.6667, 0.1667, 0.4557], ["N", 0.8333, 0.5, 0.4557], ["N", 0.0, 0.8333, 0.4557], ["N", 1.0, 0.3333, 0.4557], ["Ga", 0.1667, 0.6667, 0.4156], ["Ga", 0.3333, 1.0, 0.4156], ["Ga", 0.1667, 0.1667, 0.4156], ["Ga", 0.3333, 0.5, 0.4156], ["Ga", 0.5, 0.8333, 0.4156], ["Ga", 0.5, 0.3333, 0.4156], ["Ga", 0.6667, 0.6667, 0.4156], ["Ga", 0.8333, 1.0, 0.4156], ["Ga", 0.6667, 0.1667, 0.4156], ["Ga", 0.8333, 0.5, 0.4156], ["Ga", 0.0, 0.8333, 0.4156], ["Ga", 1.0, 0.3333, 0.4156], ["N", 0.0, 0.5, 0.4025], ["N", 0.1667, 0.8333, 0.4025], ["N", 0.0, 0.0, 0.4025], ["N", 0.1667, 0.3333, 0.4025], ["N", 0.3333, 0.6667, 0.4025], ["N", 0.3333, 0.1667, 0.4025], ["N", 0.5, 0.5, 0.4025], ["N", 0.6667, 0.8333, 0.4025], ["N", 0.5, 0.0, 0.4025], ["N", 0.6667, 0.3333, 0.4025], ["N", 0.8333, 0.6667, 0.4025], ["N", 0.8333, 0.1667, 0.4025], ["Ga", 0.0, 0.5, 0.3623], ["Ga", 0.1667, 0.8333, 0.3623], ["Ga", 0.0, 0.0, 0.3623], ["Ga", 0.1667, 0.3333, 0.3623], ["Ga", 0.3333, 0.6667, 0.3623], ["Ga", 0.3333, 0.1667, 0.3623], ["Ga", 0.5, 0.5, 0.3623], ["Ga", 0.6667, 0.8333, 0.3623], ["Ga", 0.5, 0.0, 0.3623], ["Ga", 0.6667, 0.3333, 0.3623], ["Ga", 0.8333, 0.6667, 0.3623], ["Ga", 0.8333, 0.1667, 0.3623], ["N", 0.1667, 0.6667, 0.3492], ["N", 0.3333, 1.0, 0.3492], ["N", 0.1667, 0.1667, 0.3492], ["N", 0.3333, 0.5, 0.3492], ["N", 0.5, 0.8333, 0.3492], ["N", 0.5, 0.3333, 0.3492], ["N", 0.6667, 0.6667, 0.3492], ["N", 0.8333, 1.0, 0.3492], ["N", 0.6667, 0.1667, 0.3492], ["N", 0.8333, 0.5, 0.3492], ["N", 0.0, 0.8333, 0.3492], ["N", 1.0, 0.3333, 0.3492], ["H", 0.3333, 1.0, 0.3283], ["H", 0.1667, 0.1667, 0.3283], ["H", 0.3333, 0.5, 0.3283], ["H", 0.5, 0.8333, 0.3283], ["H", 0.6667, 0.6667, 0.3283], ["H", 0.6667, 0.1667, 0.3283], ["H", 0.8333, 0.5, 0.3283], ["H", 0.0, 0.8333, 0.3283], ["H", 1.0, 0.3333, 0.3283], ["Ga", 0.98, 0.4812, 0.9999], ["Ga", 0.1557, 0.8249, 0.0033], ["Ga", 0.9996, 0.9987, 0.0001], ["Ga", 0.1709, 0.3284, 0.0002], ["Ga", 0.3248, 0.6619, 0.9998], ["Ga", 0.3351, 0.1623, 0.0007], ["Ga", 0.4996, 0.4963, 0.9975], ["Ga", 0.6608, 0.8359, 0.998], ["Ga", 0.4904, 0.9903, 0.9998], ["Ga", 0.6806, 0.3311, 0.0006], ["Ga", 0.8334, 0.6669, 0.0003], ["Ga", 0.8318, 0.1797, 0.9998], ["N", 0.1523, 0.6542, 0.0127], ["N", 0.3268, 0.9932, 0.013], ["N", 0.1694, 0.1616, 0.0136], ["N", 0.3351, 0.4998, 0.0121], ["N", 0.4919, 0.8273, 0.0134], ["N", 0.5056, 0.3297, 0.0114], ["N", 0.6637, 0.6676, 0.0105], ["N", 0.8318, 0.0053, 0.0105], ["N", 0.6542, 0.1531, 0.0139], ["N", 0.8297, 0.5034, 0.0152], ["N", 0.9954, 0.8326, 0.015], ["N", 0.0078, 0.331, 0.0139], ["Ga", 0.1645, 0.6639, 0.0532], ["Ga", 0.3334, 0.9998, 0.0536], ["Ga", 0.1667, 0.1658, 0.0535], ["Ga", 0.3339, 0.5002, 0.0526], ["Ga", 0.4993, 0.8327, 0.0531], ["Ga", 0.5016, 0.3336, 0.0525], ["Ga", 0.6661, 0.6668, 0.0521], ["Ga", 0.8329, 0.0009, 0.0521], ["Ga", 0.665, 0.1646, 0.0536], ["Ga", 0.8335, 0.5011, 0.0542], ["Ga", 0.999, 0.8332, 0.0542], ["Ga", 0.0016, 0.3332, 0.0535], ["N", 0.0, 0.5, 0.0664], ["N", 0.1667, 0.8333, 0.0664], ["N", 0.0, 0.0, 0.0664], ["N", 0.1667, 0.3333, 0.0664], ["N", 0.3333, 0.6667, 0.0664], ["N", 0.3333, 0.1667, 0.0664], ["N", 0.5, 0.5, 0.0664], ["N", 0.6667, 0.8333, 0.0664], ["N", 0.5, 0.0, 0.0664], ["N", 0.6667, 0.3333, 0.0664], ["N", 0.8333, 0.6667, 0.0664], ["N", 0.8333, 0.1667, 0.0664], ["Ga", 0.0, 0.5, 0.1065], ["Ga", 0.1667, 0.8333, 0.1065], ["Ga", 0.0, 0.0, 0.1065], ["Ga", 0.1667, 0.3333, 0.1065], ["Ga", 0.3333, 0.6667, 0.1065], ["Ga", 0.3333, 0.1667, 0.1065], ["Ga", 0.5, 0.5, 0.1065], ["Ga", 0.6667, 0.8333, 0.1065], ["Ga", 0.5, 0.0, 0.1065], ["Ga", 0.6667, 0.3333, 0.1065], ["Ga", 0.8333, 0.6667, 0.1065], ["Ga", 0.8333, 0.1667, 0.1065], ["N", 0.1667, 0.6667, 0.1196], ["N", 0.3333, 1.0, 0.1196], ["N", 0.1667, 0.1667, 0.1196], ["N", 0.3333, 0.5, 0.1196], ["N", 0.5, 0.8333, 0.1196], ["N", 0.5, 0.3333, 0.1196], ["N", 0.6667, 0.6667, 0.1196], ["N", 0.8333, 1.0, 0.1196], ["N", 0.6667, 0.1667, 0.1196], ["N", 0.8333, 0.5, 0.1196], ["N", 0.0, 0.8333, 0.1196], ["N", 1.0, 0.3333, 0.1196], ["Ga", 0.1667, 0.6667, 0.1598], ["Ga", 0.3333, 1.0, 0.1598], ["Ga", 0.1667, 0.1667, 0.1598], ["Ga", 0.3333, 0.5, 0.1598], ["Ga", 0.5, 0.8333, 0.1598], ["Ga", 0.5, 0.3333, 0.1598], ["Ga", 0.6667, 0.6667, 0.1598], ["Ga", 0.8333, 1.0, 0.1598], ["Ga", 0.6667, 0.1667, 0.1598], ["Ga", 0.8333, 0.5, 0.1598], ["Ga", 0.0, 0.8333, 0.1598], ["Ga", 1.0, 0.3333, 0.1598], ["N", 0.0, 0.5, 0.1729], ["N", 0.1667, 0.8333, 0.1729], ["N", 0.0, 0.0, 0.1729], ["N", 0.1667, 0.3333, 0.1729], ["N", 0.3333, 0.6667, 0.1729], ["N", 0.3333, 0.1667, 0.1729], ["N", 0.5, 0.5, 0.1729], ["N", 0.6667, 0.8333, 0.1729], ["N", 0.5, 0.0, 0.1729], ["N", 0.6667, 0.3333, 0.1729], ["N", 0.8333, 0.6667, 0.1729], ["N", 0.8333, 0.1667, 0.1729], ["Ga", 0.0, 0.5, 0.213], ["Ga", 0.1667, 0.8333, 0.213], ["Ga", 0.0, 0.0, 0.213], ["Ga", 0.1667, 0.3333, 0.213], ["Ga", 0.3333, 0.6667, 0.213], ["Ga", 0.3333, 0.1667, 0.213], ["Ga", 0.5, 0.5, 0.213], ["Ga", 0.6667, 0.8333, 0.213], ["Ga", 0.5, 0.0, 0.213], ["Ga", 0.6667, 0.3333, 0.213], ["Ga", 0.8333, 0.6667, 0.213], ["Ga", 0.8333, 0.1667, 0.213], ["N", 0.1667, 0.6667, 0.2262], ["N", 0.3333, 1.0, 0.2262], ["N", 0.1667, 0.1667, 0.2262], ["N", 0.3333, 0.5, 0.2262], ["N", 0.5, 0.8333, 0.2262], ["N", 0.5, 0.3333, 0.2262], ["N", 0.6667, 0.6667, 0.2262], ["N", 0.8333, 1.0, 0.2262], ["N", 0.6667, 0.1667, 0.2262], ["N", 0.8333, 0.5, 0.2262], ["N", 0.0, 0.8333, 0.2262], ["N", 1.0, 0.3333, 0.2262], ["H", 0.3333, 1.0, 0.2471], ["H", 0.1667, 0.1667, 0.2471], ["H", 0.3333, 0.5, 0.2471], ["H", 0.5, 0.8333, 0.2471], ["H", 0.6667, 0.6667, 0.2471], ["H", 0.6667, 0.1667, 0.2471], ["H", 0.8333, 0.5, 0.2471], ["H", 0.0, 0.8333, 0.2471], ["H", 1.0, 0.3333, 0.2471], ["O", 0.1781, 0.9178, 0.808], ["N", 0.1503, 0.9574, 0.6565], ["O", 0.7218, 0.4037, 0.748], ["O", 0.3254, 0.6225, 0.6128], ["Si", 0.6676, 0.6075, 0.6305], ["O", 0.4121, 0.0536, 0.9096], ["N", 0.3628, 0.2185, 0.8244], ["O", 0.1105, 0.1824, 0.6506], ["Ba", 0.9863, 0.3023, 0.7444], ["O", 0.5816, 0.2738, 0.6092], ["O", 0.8177, 0.9633, 0.8285], ["O", 0.9514, 0.5947, 0.7231], ["O", 0.5325, 0.636, 0.9027], ["O", 0.9533, 0.5079, 0.6677], ["Si", 0.3982, 0.8957, 0.8941], ["Si", 0.0466, 0.7592, 0.8156], ["Si", 0.3713, 0.2003, 0.7451], ["Si", 0.1156, 0.058, 0.6347], ["Si", 0.0713, 0.8503, 0.6856], ["Si", 0.7705, 0.2691, 0.9438], ["Si", 0.5863, 0.1604, 0.6297], ["O", 0.6912, 0.1011, 0.835], ["Si", 0.829, 0.9984, 0.6231], ["O", 0.847, 0.0114, 0.6561], ["Si", 0.2798, 0.9674, 0.635], ["O", 0.0803, 0.9372, 0.7128], ["O", 0.2969, 0.688, 0.9635], ["O", 0.3113, 0.7395, 0.8733], ["O", 0.6069, 0.5, 0.8297], ["O", 0.6146, 0.2544, 0.9404], ["Si", 0.8418, 0.343, 0.6718], ["O", 0.1213, 0.4587, 0.7826], ["O", 0.7818, 0.8807, 0.9097], ["Si", 0.1982, 0.6556, 0.6258], ["N", 0.8914, 0.7663, 0.8198], ["Si", 0.0727, 0.0709, 0.7262], ["O", 0.1024, 0.3485, 0.9002], ["O", 0.0451, 0.0871, 0.9055], ["O", 0.5183, 0.8639, 0.8227], ["Si", 0.1073, 0.5967, 0.6846], ["O", 0.4714, 0.4505, 0.9608], ["O", 0.7711, 0.3394, 0.7013], ["Ba", 0.1728, 0.7005, 0.7535], ["O", 0.1515, 0.7641, 0.6898], ["O", 0.7359, 0.1062, 0.9439], ["Si", 0.62, 0.7981, 0.8984], ["O", 0.0266, 0.6542, 0.7922], ["O", 0.5749, 0.0325, 0.6119], ["N", 0.6729, 0.3163, 0.8461], ["O", 0.7001, 0.538, 0.7037], ["O", 0.1588, 0.8337, 0.9624], ["O", 0.4434, 0.1608, 0.7216], ["Si", 0.2104, 0.2148, 0.8352], ["Si", 0.9746, 0.3787, 0.8937], ["O", 0.193, 0.2961, 0.964], ["Si", 0.1564, 0.643, 0.8604], ["O", 0.702, 0.8592, 0.6109], ["O", 0.2123, 0.6318, 0.6574], ["O", 0.1752, 0.5451, 0.8369], ["Ba", 0.4104, 0.5451, 0.8603], ["Si", 0.1635, 0.2428, 0.8985], ["O", 0.3046, 0.3018, 0.9169], ["O", 0.6886, 0.4996, 0.6516], ["O", 0.0456, 0.5378, 0.883], ["N", 0.8319, 0.334, 0.9755], ["Si", 0.9761, 0.1502, 0.6704], ["Si", 0.3329, 0.3173, 0.9496], ["O", 0.3709, 0.4692, 0.6571], ["O", 0.9396, 0.8889, 0.869], ["Si", 0.522, 0.004, 0.8351], ["O", 0.9111, 0.7485, 0.6765], ["Si", 0.5609, 0.3314, 0.8263], ["O", 0.0552, 0.5417, 0.6113], ["Si", 0.796, 0.478, 0.7198], ["Si", 0.6531, 0.8541, 0.8323], ["O", 0.2673, 0.8045, 0.9172], ["Si", 0.0031, 0.8266, 0.9516], ["Si", 0.3537, 0.4905, 0.6264], ["O", 0.7972, 0.665, 0.6103], ["O", 0.4708, 0.3674, 0.7539], ["Si", 0.7179, 0.6423, 0.8115], ["O", 0.6248, 0.8498, 0.9618], ["O", 0.5188, 0.5442, 0.6119], ["O", 0.9386, 0.2711, 0.6724], ["O", 0.6301, 0.8159, 0.8645], ["O", 0.1406, 0.5238, 0.7088], ["O", 0.358, 0.1732, 0.9572], ["O", 0.9959, 0.8349, 0.9186], ["Si", 0.3202, 0.0683, 0.8045], ["O", 0.6771, 0.7025, 0.6576], ["O", 0.0916, 0.7284, 0.8458], ["Si", 0.2903, 0.8142, 0.9494], ["O", 0.6985, 0.5814, 0.7803], ["O", 0.9797, 0.9899, 0.6134], ["O", 0.8812, 0.3601, 0.9206], ["O", 0.924, 0.3335, 0.8207], ["O", 0.6261, 0.7193, 0.8143], ["O", 0.2523, 0.3551, 0.6081], ["Si", 0.7912, 0.2662, 0.8429], ["Si", 0.0933, 0.417, 0.8142], ["N", 0.4551, 0.9754, 0.9581], ["N", 0.24, 0.8243, 0.6155], ["O", 0.8844, 0.6805, 0.964], ["O", 0.1749, 0.3262, 0.8207], ["O", 0.7146, 0.2459, 0.6508], ["O", 0.2489, 0.0812, 0.6139], ["O", 0.4344, 0.08, 0.6471], ["O", 0.8738, 0.2694, 0.8711], ["O", 0.0798, 0.0606, 0.8297], ["O", 0.5937, 0.316, 0.7941], ["Ba", 0.4357, 0.301, 0.683], ["O", 0.4483, 0.0415, 0.8107], ["Si", 0.9385, 0.9217, 0.9011], ["Si", 0.9333, 0.9211, 0.8369], ["Si", 0.5961, 0.9502, 0.9427], ["O", 0.2357, 0.1985, 0.7296], ["O", 0.8655, 0.1463, 0.6102], ["O", 0.3172, 0.099, 0.7718], ["Si", 0.4569, 0.119, 0.9394], ["Si", 0.6204, 0.4211, 0.7694], ["O", 0.0122, 0.9654, 0.9639], ["Si", 0.751, 0.6277, 0.6756], ["N", 0.5422, 0.8925, 0.9101], ["O", 0.2267, 0.2553, 0.8677], ["O", 0.0145, 0.125, 0.7002], ["O", 0.4535, 0.9873, 0.8647], ["O", 0.9811, 0.0659, 0.7508]]}, "structure_after_r2scan": {"lattice_angstrom": [[9.567, 5.524, 0.0], [-9.567, 5.524, 0.0], [0.0, 0.0, 48.765]], "sites_fractional": [["Ga", 0.0054, 0.5038, 0.5757], ["Ga", 0.1791, 0.8328, 0.578], ["Ga", 0.0004, 0.9974, 0.5736], ["Ga", 0.1734, 0.3368, 0.5745], ["Ga", 0.337, 0.6655, 0.5734], ["Ga", 0.3324, 0.1658, 0.5762], ["Ga", 0.5039, 0.5052, 0.5725], ["Ga", 0.6712, 0.8356, 0.5742], ["Ga", 0.5115, 0.0043, 0.5766], ["Ga", 0.6597, 0.3276, 0.5757], ["Ga", 0.8325, 0.6659, 0.5752], ["Ga", 0.8389, 0.1684, 0.5744], ["N", 0.1727, 0.6696, 0.5614], ["N", 0.3412, 0.004, 0.5638], ["N", 0.1673, 0.165, 0.5624], ["N", 0.3381, 0.5032, 0.5603], ["N", 0.5026, 0.8345, 0.5628], ["N", 0.4957, 0.3341, 0.5621], ["N", 0.6695, 0.6698, 0.5606], ["N", 0.8379, 0.0005, 0.5606], ["N", 0.6736, 0.1702, 0.5615], ["N", 0.8319, 0.4965, 0.5638], ["N", 0.0075, 0.8316, 0.5642], ["N", 0.0062, 0.3372, 0.5626], ["Ga", 0.1673, 0.6675, 0.5219], ["Ga", 0.3345, 0.0004, 0.523], ["Ga", 0.1671, 0.1667, 0.5221], ["Ga", 0.3338, 0.5006, 0.521], ["Ga", 0.5003, 0.8339, 0.5223], ["Ga", 0.4991, 0.333, 0.5219], ["Ga", 0.6672, 0.6676, 0.5213], ["Ga", 0.8338, 0.0002, 0.5213], ["Ga", 0.6675, 0.1671, 0.522], ["Ga", 0.8329, 0.4989, 0.5228], ["Ga", 0.0015, 0.8327, 0.5228], ["Ga", 0.0007, 0.334, 0.5224], ["N", 0.0, 0.5, 0.509], ["N", 0.1667, 0.8333, 0.509], ["N", 0.0, 0.0, 0.509], ["N", 0.1667, 0.3333, 0.509], ["N", 0.3333, 0.6667, 0.509], ["N", 0.3333, 0.1667, 0.509], ["N", 0.5, 0.5, 0.509], ["N", 0.6667, 0.8333, 0.509], ["N", 0.5, 0.0, 0.509], ["N", 0.6667, 0.3333, 0.509], ["N", 0.8333, 0.6667, 0.509], ["N", 0.8333, 0.1667, 0.509], ["Ga", 0.0, 0.5, 0.4688], ["Ga", 0.1667, 0.8333, 0.4688], ["Ga", 0.0, 0.0, 0.4688], ["Ga", 0.1667, 0.3333, 0.4688], ["Ga", 0.3333, 0.6667, 0.4688], ["Ga", 0.3333, 0.1667, 0.4688], ["Ga", 0.5, 0.5, 0.4688], ["Ga", 0.6667, 0.8333, 0.4688], ["Ga", 0.5, 0.0, 0.4688], ["Ga", 0.6667, 0.3333, 0.4688], ["Ga", 0.8333, 0.6667, 0.4688], ["Ga", 0.8333, 0.1667, 0.4688], ["N", 0.1667, 0.6667, 0.4557], ["N", 0.3333, 1.0, 0.4557], ["N", 0.1667, 0.1667, 0.4557], ["N", 0.3333, 0.5, 0.4557], ["N", 0.5, 0.8333, 0.4557], ["N", 0.5, 0.3333, 0.4557], ["N", 0.6667, 0.6667, 0.4557], ["N", 0.8333, 1.0, 0.4557], ["N", 0.6667, 0.1667, 0.4557], ["N", 0.8333, 0.5, 0.4557], ["N", 0.0, 0.8333, 0.4557], ["N", 1.0, 0.3333, 0.4557], ["Ga", 0.1667, 0.6667, 0.4156], ["Ga", 0.3333, 1.0, 0.4156], ["Ga", 0.1667, 0.1667, 0.4156], ["Ga", 0.3333, 0.5, 0.4156], ["Ga", 0.5, 0.8333, 0.4156], ["Ga", 0.5, 0.3333, 0.4156], ["Ga", 0.6667, 0.6667, 0.4156], ["Ga", 0.8333, 1.0, 0.4156], ["Ga", 0.6667, 0.1667, 0.4156], ["Ga", 0.8333, 0.5, 0.4156], ["Ga", 0.0, 0.8333, 0.4156], ["Ga", 1.0, 0.3333, 0.4156], ["N", 0.0, 0.5, 0.4025], ["N", 0.1667, 0.8333, 0.4025], ["N", 0.0, 0.0, 0.4025], ["N", 0.1667, 0.3333, 0.4025], ["N", 0.3333, 0.6667, 0.4025], ["N", 0.3333, 0.1667, 0.4025], ["N", 0.5, 0.5, 0.4025], ["N", 0.6667, 0.8333, 0.4025], ["N", 0.5, 0.0, 0.4025], ["N", 0.6667, 0.3333, 0.4025], ["N", 0.8333, 0.6667, 0.4025], ["N", 0.8333, 0.1667, 0.4025], ["Ga", 0.0, 0.5, 0.3623], ["Ga", 0.1667, 0.8333, 0.3623], ["Ga", 0.0, 0.0, 0.3623], ["Ga", 0.1667, 0.3333, 0.3623], ["Ga", 0.3333, 0.6667, 0.3623], ["Ga", 0.3333, 0.1667, 0.3623], ["Ga", 0.5, 0.5, 0.3623], ["Ga", 0.6667, 0.8333, 0.3623], ["Ga", 0.5, 0.0, 0.3623], ["Ga", 0.6667, 0.3333, 0.3623], ["Ga", 0.8333, 0.6667, 0.3623], ["Ga", 0.8333, 0.1667, 0.3623], ["N", 0.1667, 0.6667, 0.3492], ["N", 0.3333, 1.0, 0.3492], ["N", 0.1667, 0.1667, 0.3492], ["N", 0.3333, 0.5, 0.3492], ["N", 0.5, 0.8333, 0.3492], ["N", 0.5, 0.3333, 0.3492], ["N", 0.6667, 0.6667, 0.3492], ["N", 0.8333, 1.0, 0.3492], ["N", 0.6667, 0.1667, 0.3492], ["N", 0.8333, 0.5, 0.3492], ["N", 0.0, 0.8333, 0.3492], ["N", 1.0, 0.3333, 0.3492], ["H", 0.3333, 1.0, 0.3283], ["H", 0.1667, 0.1667, 0.3283], ["H", 0.3333, 0.5, 0.3283], ["H", 0.5, 0.8333, 0.3283], ["H", 0.6667, 0.6667, 0.3283], ["H", 0.6667, 0.1667, 0.3283], ["H", 0.8333, 0.5, 0.3283], ["H", 0.0, 0.8333, 0.3283], ["H", 1.0, 0.3333, 0.3283], ["Ga", 0.9801, 0.4837, 0.9998], ["Ga", 0.1548, 0.8271, 0.003], ["Ga", 0.9991, 0.001, 0.0004], ["Ga", 0.1697, 0.3306, 0.0008], ["Ga", 0.3241, 0.6646, 0.9997], ["Ga", 0.3341, 0.1646, 0.0004], ["Ga", 0.4982, 0.498, 0.9977], ["Ga", 0.6599, 0.8387, 0.9981], ["Ga", 0.4895, 0.9923, 0.9998], ["Ga", 0.6801, 0.3329, 0.0004], ["Ga", 0.8329, 0.6691, 0.0004], ["Ga", 0.8318, 0.1819, 0.9998], ["N", 0.1518, 0.6568, 0.0128], ["N", 0.3259, 0.9953, 0.013], ["N", 0.1693, 0.1634, 0.0139], ["N", 0.3345, 0.5028, 0.0124], ["N", 0.4909, 0.8293, 0.0135], ["N", 0.5051, 0.3316, 0.0116], ["N", 0.6629, 0.67, 0.0106], ["N", 0.8314, 0.0072, 0.0109], ["N", 0.6539, 0.1549, 0.0141], ["N", 0.8291, 0.5054, 0.0153], ["N", 0.9952, 0.8344, 0.0152], ["N", 0.0071, 0.3331, 0.0144], ["Ga", 0.1642, 0.6642, 0.053], ["Ga", 0.3332, 0.0001, 0.0534], ["Ga", 0.1669, 0.1659, 0.0534], ["Ga", 0.3338, 0.5009, 0.0526], ["Ga", 0.499, 0.833, 0.053], ["Ga", 0.5016, 0.3337, 0.0524], ["Ga", 0.6659, 0.6671, 0.0519], ["Ga", 0.8328, 0.0013, 0.052], ["Ga", 0.6647, 0.1648, 0.0536], ["Ga", 0.8332, 0.5013, 0.0541], ["Ga", 0.999, 0.8333, 0.0542], ["Ga", 0.0015, 0.3335, 0.0536], ["N", 0.0, 0.5, 0.0664], ["N", 0.1667, 0.8333, 0.0664], ["N", 0.0, 0.0, 0.0664], ["N", 0.1667, 0.3333, 0.0664], ["N", 0.3333, 0.6667, 0.0664], ["N", 0.3333, 0.1667, 0.0664], ["N", 0.5, 0.5, 0.0664], ["N", 0.6667, 0.8333, 0.0664], ["N", 0.5, 0.0, 0.0664], ["N", 0.6667, 0.3333, 0.0664], ["N", 0.8333, 0.6667, 0.0664], ["N", 0.8333, 0.1667, 0.0664], ["Ga", 0.0, 0.5, 0.1065], ["Ga", 0.1667, 0.8333, 0.1065], ["Ga", 0.0, 0.0, 0.1065], ["Ga", 0.1667, 0.3333, 0.1065], ["Ga", 0.3333, 0.6667, 0.1065], ["Ga", 0.3333, 0.1667, 0.1065], ["Ga", 0.5, 0.5, 0.1065], ["Ga", 0.6667, 0.8333, 0.1065], ["Ga", 0.5, 0.0, 0.1065], ["Ga", 0.6667, 0.3333, 0.1065], ["Ga", 0.8333, 0.6667, 0.1065], ["Ga", 0.8333, 0.1667, 0.1065], ["N", 0.1667, 0.6667, 0.1196], ["N", 0.3333, 1.0, 0.1196], ["N", 0.1667, 0.1667, 0.1196], ["N", 0.3333, 0.5, 0.1196], ["N", 0.5, 0.8333, 0.1196], ["N", 0.5, 0.3333, 0.1196], ["N", 0.6667, 0.6667, 0.1196], ["N", 0.8333, 1.0, 0.1196], ["N", 0.6667, 0.1667, 0.1196], ["N", 0.8333, 0.5, 0.1196], ["N", 0.0, 0.8333, 0.1196], ["N", 1.0, 0.3333, 0.1196], ["Ga", 0.1667, 0.6667, 0.1598], ["Ga", 0.3333, 1.0, 0.1598], ["Ga", 0.1667, 0.1667, 0.1598], ["Ga", 0.3333, 0.5, 0.1598], ["Ga", 0.5, 0.8333, 0.1598], ["Ga", 0.5, 0.3333, 0.1598], ["Ga", 0.6667, 0.6667, 0.1598], ["Ga", 0.8333, 1.0, 0.1598], ["Ga", 0.6667, 0.1667, 0.1598], ["Ga", 0.8333, 0.5, 0.1598], ["Ga", 0.0, 0.8333, 0.1598], ["Ga", 1.0, 0.3333, 0.1598], ["N", 0.0, 0.5, 0.1729], ["N", 0.1667, 0.8333, 0.1729], ["N", 0.0, 0.0, 0.1729], ["N", 0.1667, 0.3333, 0.1729], ["N", 0.3333, 0.6667, 0.1729], ["N", 0.3333, 0.1667, 0.1729], ["N", 0.5, 0.5, 0.1729], ["N", 0.6667, 0.8333, 0.1729], ["N", 0.5, 0.0, 0.1729], ["N", 0.6667, 0.3333, 0.1729], ["N", 0.8333, 0.6667, 0.1729], ["N", 0.8333, 0.1667, 0.1729], ["Ga", 0.0, 0.5, 0.213], ["Ga", 0.1667, 0.8333, 0.213], ["Ga", 0.0, 0.0, 0.213], ["Ga", 0.1667, 0.3333, 0.213], ["Ga", 0.3333, 0.6667, 0.213], ["Ga", 0.3333, 0.1667, 0.213], ["Ga", 0.5, 0.5, 0.213], ["Ga", 0.6667, 0.8333, 0.213], ["Ga", 0.5, 0.0, 0.213], ["Ga", 0.6667, 0.3333, 0.213], ["Ga", 0.8333, 0.6667, 0.213], ["Ga", 0.8333, 0.1667, 0.213], ["N", 0.1667, 0.6667, 0.2262], ["N", 0.3333, 1.0, 0.2262], ["N", 0.1667, 0.1667, 0.2262], ["N", 0.3333, 0.5, 0.2262], ["N", 0.5, 0.8333, 0.2262], ["N", 0.5, 0.3333, 0.2262], ["N", 0.6667, 0.6667, 0.2262], ["N", 0.8333, 1.0, 0.2262], ["N", 0.6667, 0.1667, 0.2262], ["N", 0.8333, 0.5, 0.2262], ["N", 0.0, 0.8333, 0.2262], ["N", 1.0, 0.3333, 0.2262], ["H", 0.3333, 1.0, 0.2471], ["H", 0.1667, 0.1667, 0.2471], ["H", 0.3333, 0.5, 0.2471], ["H", 0.5, 0.8333, 0.2471], ["H", 0.6667, 0.6667, 0.2471], ["H", 0.6667, 0.1667, 0.2471], ["H", 0.8333, 0.5, 0.2471], ["H", 0.0, 0.8333, 0.2471], ["H", 1.0, 0.3333, 0.2471], ["O", 0.1732, 0.921, 0.8096], ["N", 0.1403, 0.9549, 0.6572], ["O", 0.7062, 0.4048, 0.7483], ["O", 0.3195, 0.6235, 0.6133], ["Si", 0.6594, 0.6063, 0.631], ["O", 0.4129, 0.0625, 0.9104], ["N", 0.3557, 0.2225, 0.8255], ["O", 0.102, 0.1812, 0.6527], ["Ba", 0.9613, 0.284, 0.7474], ["O", 0.5714, 0.2693, 0.6095], ["O", 0.8132, 0.9691, 0.8275], ["O", 0.9362, 0.5974, 0.7239], ["O", 0.5252, 0.6393, 0.9021], ["O", 0.9427, 0.5052, 0.6677], ["Si", 0.3928, 0.8977, 0.8939], ["Si", 0.0414, 0.7627, 0.8168], ["Si", 0.3585, 0.2052, 0.7464], ["Si", 0.1088, 0.0593, 0.636], ["Si", 0.0602, 0.8476, 0.6864], ["Si", 0.768, 0.2756, 0.9443], ["Si", 0.5759, 0.1571, 0.6305], ["O", 0.6837, 0.0978, 0.8366], ["Si", 0.8229, 0.0, 0.6237], ["O", 0.8384, 0.0102, 0.6566], ["Si", 0.2704, 0.9663, 0.6358], ["O", 0.0756, 0.9383, 0.7133], ["O", 0.2943, 0.6938, 0.9637], ["O", 0.3055, 0.7401, 0.874], ["O", 0.6042, 0.5043, 0.8304], ["O", 0.6108, 0.2605, 0.9438], ["Si", 0.8302, 0.3414, 0.6727], ["O", 0.1044, 0.4527, 0.783], ["O", 0.7746, 0.8831, 0.9108], ["Si", 0.1907, 0.655, 0.6264], ["N", 0.8858, 0.7698, 0.8205], ["Si", 0.0612, 0.0669, 0.7275], ["O", 0.0914, 0.3496, 0.9023], ["O", 0.0383, 0.0909, 0.9067], ["O", 0.5082, 0.8656, 0.8235], ["Si", 0.0958, 0.5929, 0.6847], ["O", 0.4655, 0.4526, 0.9613], ["O", 0.758, 0.3411, 0.7017], ["Ba", 0.1571, 0.6899, 0.7543], ["O", 0.138, 0.759, 0.6899], ["O", 0.7315, 0.1122, 0.9438], ["Si", 0.6144, 0.8015, 0.8982], ["O", 0.0216, 0.6531, 0.7945], ["O", 0.5653, 0.0293, 0.6127], ["N", 0.6582, 0.3103, 0.8476], ["O", 0.685, 0.5388, 0.7043], ["O", 0.1548, 0.8363, 0.9626], ["O", 0.4331, 0.1677, 0.723], ["Si", 0.2039, 0.2196, 0.8357], ["Si", 0.9672, 0.3828, 0.8944], ["O", 0.1882, 0.2986, 0.9648], ["Si", 0.1505, 0.6468, 0.8607], ["O", 0.6978, 0.8598, 0.6113], ["O", 0.203, 0.6284, 0.6579], ["O", 0.1662, 0.5485, 0.8371], ["Ba", 0.4094, 0.5539, 0.8582], ["Si", 0.1553, 0.2468, 0.899], ["O", 0.2966, 0.3034, 0.9175], ["O", 0.6794, 0.499, 0.6523], ["O", 0.0409, 0.5411, 0.8835], ["N", 0.8336, 0.336, 0.9761], ["Si", 0.9646, 0.1476, 0.672], ["Si", 0.3269, 0.3205, 0.9498], ["O", 0.364, 0.472, 0.6576], ["O", 0.9297, 0.8957, 0.8691], ["Si", 0.5135, 0.0076, 0.8355], ["O", 0.8984, 0.7498, 0.6778], ["Si", 0.5545, 0.3341, 0.8271], ["O", 0.0485, 0.5409, 0.6117], ["Si", 0.7822, 0.4791, 0.7204], ["Si", 0.6485, 0.8635, 0.8325], ["O", 0.2619, 0.8131, 0.9173], ["Si", 0.9993, 0.8295, 0.9512], ["Si", 0.346, 0.4909, 0.6269], ["O", 0.7897, 0.6619, 0.6109], ["O", 0.4563, 0.3716, 0.7558], ["Si", 0.7121, 0.6469, 0.8121], ["O", 0.6233, 0.8585, 0.9624], ["O", 0.5111, 0.5426, 0.6122], ["O", 0.9241, 0.2664, 0.674], ["O", 0.6283, 0.8276, 0.8648], ["O", 0.1235, 0.5181, 0.7093], ["O", 0.3533, 0.1764, 0.958], ["O", 0.9896, 0.8389, 0.9185], ["Si", 0.3127, 0.0726, 0.8053], ["O", 0.6664, 0.7016, 0.6577], ["O", 0.0858, 0.7348, 0.8475], ["Si", 0.2878, 0.8193, 0.9492], ["O", 0.6889, 0.5869, 0.7807], ["O", 0.9752, 0.9949, 0.614], ["O", 0.8755, 0.371, 0.9213], ["O", 0.9138, 0.3332, 0.8224], ["O", 0.6197, 0.723, 0.816], ["O", 0.2414, 0.3544, 0.6092], ["Si", 0.779, 0.2649, 0.8443], ["Si", 0.0814, 0.4174, 0.815], ["N", 0.4516, 0.9796, 0.9586], ["N", 0.2319, 0.8235, 0.6163], ["O", 0.8821, 0.6838, 0.9642], ["O", 0.1666, 0.3308, 0.8219], ["O", 0.7031, 0.2432, 0.6516], ["O", 0.2421, 0.0822, 0.615], ["O", 0.4251, 0.0774, 0.648], ["O", 0.862, 0.2703, 0.8728], ["O", 0.0746, 0.0652, 0.8304], ["O", 0.5876, 0.3219, 0.7947], ["Ba", 0.4253, 0.3013, 0.6844], ["O", 0.4436, 0.0489, 0.811], ["Si", 0.9308, 0.9264, 0.9012], ["Si", 0.9268, 0.9257, 0.8367], ["Si", 0.5933, 0.9556, 0.9424], ["O", 0.2216, 0.2006, 0.7307], ["O", 0.8563, 0.1474, 0.611], ["O", 0.3047, 0.1033, 0.7728], ["Si", 0.4544, 0.1247, 0.9401], ["Si", 0.6087, 0.4258, 0.7701], ["O", 0.0092, 0.9672, 0.9644], ["Si", 0.7392, 0.6278, 0.6762], ["N", 0.5353, 0.8945, 0.9105], ["O", 0.2177, 0.2611, 0.8684], ["O", 0.9969, 0.1188, 0.702], ["O", 0.4418, 0.9893, 0.8649], ["O", 0.9686, 0.0526, 0.7527]]}, "definitions": "The barrier for holes is the channel's valence edge less the insulator's, and that for electrons is the insulator's conduction edge less the channel's. By our own rule, the glass's valence edge passes over one filled level for every 20 anions, which in oxides usually puts it 0.2 to 0.7 eV under the highest, and with nitrogen can put it further. Its conduction edge passes over up to as many empty levels that are spread over fewer than ten atoms.", "run_times": ["r²SCAN and HSE06 on the channel's crystal (4 atoms): 11 s on 16 vCPUs (Intel Xeon).", "melt, quench and vibrations of the glass with PET-MAD, 6 runs (115 atoms): 1,349 to 2,740 s each on 4 vCPUs (AMD EPYC, Intel Xeon).", "r²SCAN relaxation of the glass in the DFT code, 6 runs (115 atoms): 161 to 673 s each on 16 vCPUs (Intel Xeon).", "levels of the glass in the DFT code, once with HSE06 and twice with dielectric-dependent PBE0, 6 runs (115 atoms): 286 to 429 s each on 16 vCPUs (Intel Xeon).", "melt and quench of the insulator on the channel with PET-MAD, 10 runs (295 atoms): 573 to 3,715 s each on 16 vCPUs (AMD EPYC, Intel Xeon).", "r²SCAN relaxation of the stack in the DFT code, 10 runs (385 atoms): 445 to 1,154 s each on 16 vCPUs (Intel Xeon)."]}